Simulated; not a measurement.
{"film": "amorphous InGaZnO₄ of low density (5.24 g/cm³)", "defect": "one added H", "method": "Plane-wave PAW DFT in VASP 6.6.1, with the potentials In_d, Ga_d_GW, Zn, O and H, at 450 eV, in a periodic amorphous cell of about 72 metal atoms, made self-consistent at the one k-point (¼, ¼, ¼). Each run begins with a rough one in PBEsol, which in a charged cell gives a BRMIX warning, as it starts from neutral atoms. Every run is a single point at a structure that r²SCAN relaxed in our DFT code, in a cell that a learned potential had quenched. A defect's structure is a minimum from a search about one site. It needn't be the lowest there, nor its charge the stable one. The cell has one defect for about 100 O, and a uniform background cancels any charge. Its O are matched to the perfect film's by the least movement, which also names any vacant site, and a distance from the defect is from the nearest of that site and its H. r²SCAN and LAK are meta-GGAs, and HSE06 is a screened hybrid. A quadrupole coupling, as NMR sees it, is C_Q = eQV_zz/h, where V_zz is the largest principal value in size of the electric field gradient at the nucleus, with the atoms at rest and no spin. η is that tensor's asymmetry, from 0 to 1, and near 1 the sign of C_Q means little. Q is 2.85783 for ²H, −25.58 for ¹⁷O, 772 for ¹¹⁵In, 107 for ⁷¹Ga and 122 for ⁶⁷Zn, in mb (Pyykkö, Mol. Phys. 116, 1328, 2018), the last good to 8%. The cores are frozen, so their polarisation is left out. The atoms described are any H, any hydroxyl's O, the nearest metal to any H on metal and, where electrons are trapped, the nearby metal or pair of metals whose spheres gain most s electrons in r²SCAN. Beside an H, those must also match the metals that hold the electrons in our DFT code. If that leaves no O or no metal, the most changed one is added, which is that within 4 Å whose 1s level the defect moves most, up or down. In, Ga and Zn count as bonded to O within 2.65, 2.35 and 2.5 Å, and to H within 2.45, 2.2 and 2.25, and H to O within 1.3.", "film's_making": "The film is modelled by 8 cubic, periodic and stoichiometric cells of 168 atoms, with no surface and no hydrogen of their own. A learned potential cooled each from a melt, at 10 K/ps from 1,900 to 700 K, in a swollen box that it then released, which left it less dense, with wider voids. r²SCAN relaxed the cells to zero pressure, though a cube keeps a shear stress of about 1 GPa, and aged them: it put a vacancy (neutral, and +2) or a proton at each O, or a hydride beside each metal atom, relaxed, undid that and relaxed again, and kept any form that was over 0.04 eV lower with no O–O or metal–metal bond. A wider search can still find lower ones. A sputtered or ALD film isn't made so, and its structure may differ.", "known_errors": "Against PySCF's r²SCAN with all electrons in 11 small molecules, the gradients at In, Ga and Zn were on average 10 to 12% too small with the usual potentials, and 2 to 4% with semicore ones, which free the next s and p shells. With either they were about 4% too small at O, and 3% too large at H. In four cells of amorphous InGaZnO₄, semicore potentials raised In's by 10%, Ga's by 9% and Zn's by 4%. No value here is corrected for that. In five defects' cells with the usual potentials, a cutoff of 600 eV or four k-points moved an element's in r²SCAN by under 1% on average. No larger cell was tried, and no second code has repeated a film.", "lab_check": "Against seven measured couplings of Zn, Ga and O in crystalline oxides and hydroxides, r²SCAN's median miss was 20%, which misses our bar of 15%, LAK's 20% and HSE06's 18%. r²SCAN's were 20 to 26% too small at three Ga, 43% at the one Zn, and up to 17% too large at three O. With semicore potentials, which we tried afterwards, its median miss was 18%. We found none at In or H, or in a film.", "series": "Quadrupole couplings: added H atoms in amorphous InGaZnO₄ of low density (5.24 g/cm³)", "cell": {"name": "cell 2, site 117", "atoms_with_no_defect": "In24 Ga24 Zn24 O96", "side_Å": 13.11, "film's_density_g/cm³": 5.24}, "charge": "−1", "hydrogen_is": "H on metal", "atoms_within_4_Å_of_the_defect_or_described_below,_by_their_numbers_in_this_cell,_xyz_in_Å": "H 168: 0.00 0.00 0.00; Ga 28: -0.80 1.20 -0.73; Zn 54: 1.19 -0.97 -0.88; O 132: -1.60 1.65 0.97; O 129: 1.30 0.62 -2.17; O 117: 2.61 -0.41 0.47; O 105: -1.54 0.41 -2.19; O 104: 1.05 -2.71 0.14; O 72: 0.71 0.84 2.71; Ga 40: -0.12 2.31 1.90; O 163: -1.97 -1.68 1.51; O 106: 1.40 2.64 0.82; O 124: 0.47 -1.84 -2.51; Zn 66: -2.59 0.18 1.89; O 102: -0.42 2.97 -1.15; Ga 39: -0.07 -0.23 -3.29; In 7: 2.76 1.31 1.58; Zn 62: -0.44 -0.69 3.45; In 4: 2.31 -2.10 1.78; In 5: -0.55 -3.38 1.50; O 85: 0.51 -2.28 2.95; Ga 34: 1.32 3.49 -0.82", "about_this_form": ["This form came from a search for H on metal, which usually isn't the lowest at this charge: in r²SCAN a hydroxyl beside a metal–metal bond is often lower."], "nuclei": [{"nucleus": "²H of atom 168", "is": "an H on metal", "neighbours_(and_how_many_O_each_metal_has)": "Ga at 1.62 Å (3 O), Zn at 1.77 Å (4 O); nearest O at 2.50 and 2.60 Å", "C_Q_MHz": {"r²SCAN": 0.069, "LAK": 0.071, "HSE06": 0.071}, "η": {"r²SCAN": 0.39, "LAK": 0.39, "HSE06": 0.39}}, {"nucleus": "¹⁷O of atom 105", "is": "the most changed O within 4 Å", "neighbours_(and_how_many_O_each_metal_has)": "Ga at 1.82 Å (3 O), Zn at 1.92 Å (4 O), Ga at 1.95 Å (5 O)", "from_the_defect_Å": 2.71, "in_the_perfect_film": "Ga at 1.80 Å (4 O), Zn at 1.95 Å (4 O), Ga at 1.95 Å (5 O)", "moved_from_there_Å": 0.07, "in_the_perfect_film_in_r²SCAN": {"C_Q_MHz": 5.0, "η": 0.76}, "C_Q_MHz": {"r²SCAN": 5.46, "LAK": 5.11, "HSE06": 5.67}, "η": {"r²SCAN": 0.54, "LAK": 0.51, "HSE06": 0.54}}, {"nucleus": "⁷¹Ga of atom 28", "is": "the nearest metal to an H on metal", "neighbours": "O at 1.82, 1.86 and 1.94 Å; H at 1.62 Å; nearest metal Ga at 2.94 Å", "from_the_defect_Å": 1.62, "in_the_perfect_film": "O at 1.80, 1.82, 1.86 and 1.94 Å; nearest metal Zn at 2.76 Å", "moved_from_there_Å": 0.94, "in_the_perfect_film_in_r²SCAN": {"C_Q_MHz": 20.5, "η": 0.99}, "C_Q_MHz": {"r²SCAN": 32.3, "LAK": 32.3, "HSE06": 32.8}, "η": {"r²SCAN": 0.18, "LAK": 0.19, "HSE06": 0.17}}], "other_atoms_within_4_Å": {"columns": "the atom (and its neighbours), its distance from the defect in Å, C_Q in MHz in the perfect film in r²SCAN, the same here in r²SCAN, LAK and HSE06, and η here in r²SCAN", "rows": ["Zn 54 (4 O and 1 H, was 4 O) 1.77 53.7 28.7 29.1 28.7 0.11", "O 132 (Ga2Zn) 2.50 5.71 4.63 4.43 4.74 0.63", "O 129 (Ga2Zn) 2.60 4.02 -4.00 -3.78 -4.19 0.65", "O 117 (In2Zn2) 2.69 -2.63 -2.51 -2.36 -2.62 0.63", "O 104 (In3Zn) 2.92 1.80 1.68 1.66 1.71 0.04", "O 72 (In2GaZn) 2.93 -2.80 -3.10 -3.00 -3.19 0.71", "Ga 40 (4 O) 2.99 18.2 19.1 19.3 19.9 0.62", "O 163 (In2Zn) 3.00 5.67 5.75 5.20 6.07 0.15", "O 106 (InGa2) 3.10 4.87 4.71 4.33 4.96 0.39", "O 124 (InGaZn) 3.15 -4.50 -4.62 -4.24 -4.85 0.67", "Zn 66 (4 O) 3.21 -8.8 -10.5 -10.7 -11.0 0.59", "O 102 (Ga2Zn) 3.21 4.34 5.31 5.00 5.42 0.22", "Ga 39 (5 O) 3.30 13.7 13.0 13.2 13.4 0.35", "In 7 (5 O) 3.44 -189 -193 -191 -206 0.58", "Zn 62 (4 O) 3.55 -25.9 -25.8 -26.0 -27.1 0.26", "In 4 (6 O) 3.60 -158 -144 -142 -152 0.99", "In 5 (6 O) 3.74 99 124 123 131 0.47", "O 85 (In2Zn2) 3.77 2.16 2.15 1.95 2.31 0.56", "Ga 34 (4 O) 3.82 -6.2 9.9 9.9 10.3 0.25"]}, "run_times": ["r²SCAN ground state, with core levels and field gradients, in VASP, 2 runs (168 to 169 atoms): 672 to 1,088 s each on 16 vCPUs (AMD EPYC).", "LAK ground state, with core levels and field gradients, in VASP (169 atoms): 592 s on 16 vCPUs (Intel Xeon).", "HSE06 ground state, with core levels and field gradients, in VASP (169 atoms): 2,959 s on 16 vCPUs (AMD EPYC)."]}